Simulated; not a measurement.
{"formula": "La2WC2", "space_group": "P4_2/mnm", "property": "electric field gradients and quadrupole couplings", "method": {"name": "r²SCAN", "program": "dft", "known_error": "In our tests on 74 crystals, 83 quadrupole couplings of various elements lay typically 10% from the measured ones, and within 25% four times in five, though small ones can be far off."}, "notes": ["The gradients are for atoms at rest. Vzz is the tensor's principal value of largest size. A coupling is the size of eQVzz/h, for the isotope's tabulated quadrupole moment Q (Stone, IAEA, INDC(NDS)-0833, 2021). A site's number counts its element's sites in the structure's order.", "Spin–orbit coupling is left out, which can move the gradients at and beside W. In our tests it moved some heavy elements' by next to nothing, and Bi's in Bi₂Se₃ by over half.", "We haven't compared a gradient at W with measurement, so the known error doesn't cover it."], "caution": "Some of these results are doubtful; see the notes after them.", "values": {"sites": {"La": {"Vzz_1e21_V_per_m2": -17.9, "asymmetry": 0.46, "Vzz_axis": "towards a neighbouring C", "isotope": "139La", "quadrupole_coupling_size_MHz": 89.0, "highest_NQR_line_MHz": 18.7}, "W": {"Vzz_1e21_V_per_m2": -22.6, "asymmetry": 0.56}, "C1": {"Vzz_1e21_V_per_m2": -2.7, "asymmetry": 0.57}, "C2": {"Vzz_1e21_V_per_m2": -0.47, "asymmetry": 0.43}}}, "structure": {"cell": {"a": 5.816, "c": 10.75}, "sites": [["La", "8j", 0.1916, 0.1916, 0.3434], ["W", "4f", 0.1774, 0.1774, 0], ["C", "4c", 0, 0.5, 0], ["C", "4e", 0, 0, 0.136]], "relaxed_in": "r²SCAN", "starting_structure": "a guess, made by putting other elements into another crystal's structure, and relaxing or resizing it with learned potentials"}, "ground_state": {"method": "r²SCAN", "program": "dft", "energy_above_hull_meV_per_atom": 0, "magnetic_order": "none"}, "notes_on_the_results": {"notes": ["At W, C1 and C2, a coarser mesh of k-points may change the gradient by up to a quarter, or by 0.04 × 10²¹ V/m² where it is small."]}, "run_times": {"this_property": ["r²SCAN single point with electric field gradients, 2 runs (20 atoms): 12 s (294 k-points) and 18 s (512 k-points) on 16 vCPUs."]}}